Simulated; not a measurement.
{"formula": "Np3PuO8", "space_group": "Pm-3m", "property": "effective masses", "method": {"name": "r²SCAN without spin–orbit coupling or phonons, as the bare bands' conductivity masses, averaged over each edge's carriers at 300 K", "program": "The DFT code and BoltzTraP2 26.3.1", "known_error": "We have no test on magnets or on bands as narrow as its electrons', whose masses depend strongly on the functional, and whose real carriers often hop as small polarons."}, "notes": ["The distance to the next band is the least at one k-point, among the states within 0.1 eV of the edge.", "The masses are averaged over magnetic domains.", "A density-of-states mass is that of one band with both spins which would hold as many carriers.", "The moments are held in their order, which a real crystal may have lost at 300 K. Another order, even of nearly the same energy, can halve or double a heavy mass.", "In reality an actinide's 5f bands are much changed by spin–orbit coupling and by correlation, which are left out, so the figures for any edge that is made of them are only a rough guide.", "The remaining notes are on the crystal's structure and ground state.", "A partly filled 5f shell has several states in r²SCAN, and a calculation can end in one that is up to 0.1 eV per atom above the lowest, with another gap and another ranking of the magnetic orders.", "The ground state's moments on neptunium and plutonium are the spins alone, without the orbital moments that spin–orbit coupling brings. The real moments on neptunium and plutonium, and their order, may be quite different, or they may vanish.", "r²SCAN puts the filled 5f levels of neptunium and plutonium too high and the empty ones too low, so the real gap may be much wider than r²SCAN's, as it was by 1.5 to 2 eV in our tests of three dioxides.", "The ground state's two gaps alone don't show whether spin–orbit coupling has inverted the bands.", "r²SCAN can choose the wrong magnetic order, or give one to a crystal that really has none."], "caution": "Some of these results are doubtful; see the notes after them.", "values": {"electron_mass_mₑ": 4.2, "electron_density_of_states_mass_mₑ": 4.4, "effective_density_of_conduction_states_at_300_K_per_cm3": 2.4e+20, "conduction_bottom_at": "X", "distance_to_the_next_conduction_band_of_its_spin_eV": 0.04, "distance_to_the_conduction_bottom_of_the_other_spin_eV": 0.63, "hole_mass_mₑ": 2.4, "hole_density_of_states_mass_mₑ": 1.6, "effective_density_of_valence_states_at_300_K_per_cm3": 4.9e+19, "valence_top_at": "Γ", "distance_to_the_next_valence_band_of_its_spin_eV": 0.28, "distance_to_the_valence_top_of_the_other_spin_eV": 0.47}, "structure": {"cell": {"a": 5.421}, "sites": [["Np", "3c", 0, 0.5, 0.5], ["Pu", "1a", 0, 0, 0], ["O", "8g", 0.2499, 0.2499, 0.2499]], "relaxed_in": "r²SCAN", "starting_structure": "a guess, made by putting other elements into another crystal's structure, and relaxing or resizing it with learned potentials"}, "ground_state": {"method": "r²SCAN", "program": "dft", "energy_above_hull_meV_per_atom": 7, "magnetic_order": "ferrimagnetic"}, "notes_on_the_results": {"notes": ["The gap of these bands, 0.18 eV, is well under HSE06's, 1.98, so their edges may be other states than the real ones, or have other shapes.", "The remaining notes are on the crystal's structure and ground state.", "In its magnetic order, a distortion strains the crystal by up to 0.3%, which is averaged out in the structure that is given."]}, "run_times": {"this_property": ["r²SCAN single point with band energies, 5 runs (12 atoms, 256 k-points, spin-polarised): from 39 s (bands at 45 k-points) to 70 s (bands at 320 k-points) on 16 vCPUs, summing to 4.3 min.", "BoltzTraP2, band interpolation and Boltzmann transport (12 atoms, 11 bands, 255 irreducible k-points): 7 s on 4 vCPUs (AMD EPYC).", "Together these used 70 vCPU-minutes."]}}